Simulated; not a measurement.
{"formula": "CsLi3Sn4Br12", "space_group": "Im-3", "property": "electric field gradients and quadrupole couplings", "method": {"name": "r²SCAN+rVV10", "program": "dft", "known_error": "In our tests on 74 crystals, 83 quadrupole couplings of various elements lay typically 10% from the measured ones, and within 25% four times in five, though small ones can be far off."}, "notes": ["The gradients are for atoms at rest. Vzz is the tensor's principal value of largest size. A coupling is the size of eQVzz/h, for the isotope's tabulated quadrupole moment Q (Stone, IAEA, INDC(NDS)-0833, 2021).", "Spin–orbit coupling is left out, which can move the gradients at and beside Sn. In our tests it moved some heavy elements' by next to nothing, and Bi's in Bi₂Se₃ by over half.", "The remaining notes are on the crystal's structure and ground state.", "The gap of a halide in r²SCAN+rVV10 is typically 25 to 35% too narrow, by our tests.", "With spin–orbit coupling a gap in r²SCAN+rVV10 is usually too narrow, so it needn't be nearer the real one than the gap without."], "structure": {"cell": {"a": 10.847}, "sites": [["Cs", "2a", 0, 0, 0], ["Li", "6b", 0, 0.5, 0.5], ["Sn", "8c", 0.25, 0.25, 0.25], ["Br", "24g", 0, 0.1698, 0.3201]], "relaxed_in": "r²SCAN+rVV10", "starting_structure": "a calculated one from the Alexandria database"}, "values": {"sites": {"Cs": {"Vzz_1e21_V_per_m2": 0.0}, "Li": {"Vzz_1e21_V_per_m2": 0.18, "asymmetry": 0.09, "isotope": "7Li", "quadrupole_coupling_size_MHz": 0.174, "highest_NQR_line_MHz": 0.087}, "Sn": {"Vzz_1e21_V_per_m2": 0.61, "asymmetry": 0.0}, "Br": {"Vzz_1e21_V_per_m2": 17.1, "asymmetry": 0.77, "Vzz_axis": "along ⟨100⟩", "isotope": "79Br", "quadrupole_coupling_size_MHz": 128, "highest_NQR_line_MHz": 69.8}}}, "ground_state": {"method": "r²SCAN+rVV10", "program": "dft", "energy_above_hull_meV_per_atom": 75, "magnetic_order": "none"}, "notes_on_the_results": {"notes": ["By Löwdin's projections, Br's p orbital along the axis of Vzz holds 1.69 electrons, and the two across it 1.89 each on average. These counts move charge from anions to cations, so they compare only between sites with like neighbours, and to about 0.03 electron. In our tests an imbalance of under 0.2 electron followed the gradient poorly."]}, "run_times": {"this_property": ["r²SCAN+rVV10 single point with electric field gradients (20 atoms, 4×4×4 k-mesh): 23 s on 4 vCPUs (Intel Xeon).", "r²SCAN+rVV10 single point (20 atoms, 4×4×4 k-mesh): 54 s on 4 vCPUs (Intel Xeon).", "Together these used 5.1 vCPU-minutes."]}}